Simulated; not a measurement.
{"formula": "ScSe", "space_group": "Fm-3m", "property": "surface energy and work function", "of": {"face": "(1 0 0)", "termination": "ScSe, with ScSe at 2.73 Å beneath it as cut"}, "method": {"name": "r²SCAN on a slab", "program": "dft", "known_error": "In our r²SCAN tests, work functions were 0.2 eV too low on average and up to 0.7 (37 faces of 16 crystals), and five elements' mean surface energies within 21% of measurement; compounds' are untested."}, "notes": ["The surface stress is rough: in our test on one face of a metal, it went from 0.8 to 1.9 N/m with the mesh and the thickness.", "The cut breaks 13.4 Sc–Se (2.73 Å) bonds per nm², for the two new faces together.", "The slab is bare and stoichiometric. A learned potential (PET-OMat) chose its cut and starting positions, from which r²SCAN relaxed it. A reconstruction may have been missed, and no other thickness was tried.", "The remaining notes are on the crystal's structure and ground state.", "A real form can lie above another if it is made at high pressure or temperature. DFT can also misrank two forms, as r²SCAN puts rutile above anatase, and hcp Co above bcc."], "caution": "The crystal's structure or ground state is in some doubt; see the notes after the results.", "values": {"surface_energy_J_per_m2": 0.44, "work_function_eV": 3.11, "tensile_surface_stress_averaged_over_directions_N_per_m": 3.3, "outer_atoms_move_out_from_slab_middle_A": {"Sc": -0.2, "Se": 0.32}}, "structure": {"cell": {"a": 5.46}, "sites": [["Sc", "4a", 0, 0, 0], ["Se", "4b", 0.5, 0.5, 0.5]], "relaxed_in": "r²SCAN", "starting_structure": "a measured one from the Crystallography Open Database", "slab": {"atoms": 12, "thickness_A": 16.4, "surface_cell": {"a": 3.86, "b": 3.86, "gamma": 90.0}}}, "ground_state": {"method": "r²SCAN", "program": "dft", "energy_above_hull_meV_per_atom": 33, "magnetic_order": "none"}, "notes_on_the_results": {"notes": ["The remaining notes are on the crystal's structure and ground state.", "The crystal lies 33 meV per atom above another structure of this formula, one built by analogy with a form of ScTe, in space group P6_3/mmc."]}, "run_times": {"this_property": ["The learned potential PET-OMat, screening and relaxations of candidate slabs, 3 runs (at most 112 atoms): from 18 s (1 face) to 31 s (7 faces) on 16 vCPUs (AMD EPYC), summing to 70 s.", "r²SCAN relaxation in a fixed cell, 5 runs (cell with vacuum): from 17 s (12 atoms, 100 k-points, 5 steps) to 4.2 min (32 atoms, 35 k-points, 6 steps) on 16 vCPUs (AMD EPYC), summing to 7.5 min.", "r²SCAN single point, 5 runs: from 20 s (2 atoms, 4,760 k-points) to 82 s (4 atoms, 2,380 k-points) on 4 vCPUs, summing to 3.3 min.", "r²SCAN single point, 4 runs (cell with vacuum): from 24 s (16 atoms, 140 k-points) to 94 s (32 atoms, 70 k-points) on 16 vCPUs, summing to 2.9 min.", "Together these used 3.3 vCPU-hours.", "These runs were for 5 cuts of its faces together."]}}